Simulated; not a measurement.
{"formula": "In2GaSe4", "space_group": "I-42m", "property": "Bader charges", "method": {"name": "r²SCAN+rVV10, with Bader's analysis of the density", "program": "our DFT code", "known_error": "In our tests on over 100 crystals, our DFT code's and VASP's mean charges of an element differed by 0.01 e in the median, and by about 0.3 e at most, in perchlorates, where our DFT code's match a calculation with all the electrons."}, "notes": ["A Bader charge is not an oxidation state: in a salt it's usually smaller, and in an alloy it also counts how the atoms share the space.", "Our own script averages the atoms' charges, and gives any maximum of the density on a bond between two like atoms of a non-metal or metalloid to those atoms.", "Electrons between the atoms, as in an electride, count as an atom's unless the density has a maximum there."], "structure": {"cell": {"a": 6.488, "c": 9.48}, "sites": [["In", "4d", 0, 0.5, 0.25], ["Ga", "2a", 0, 0, 0], ["Se", "8i", 0.2404, 0.2404, 0.1032]], "relaxed_in": "r²SCAN+rVV10", "starting_structure": "a calculated one from the Alexandria database"}, "values": {"mean_charges_e": {"In": 1.0, "Ga": 1.07, "Se": -0.77}, "mean_basin_volumes_Å3": {"In": 22.5, "Ga": 14.7, "Se": 35.0}}, "ground_state": {"method": "r²SCAN+rVV10", "program": "our DFT code", "energy_above_hull_meV_per_atom": 107, "magnetic_order": "none"}, "run_times": {"this_property": ["Our DFT code, r²SCAN+rVV10 single point with Bader charges (7 atoms, 432 k-points): 28 s on 4 vCPUs (AMD EPYC)."]}}